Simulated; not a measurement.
{"title": "Condensation, on hydroxylated α-Al₂O₃(0001), with 15.3 bridging OH per nm²: first GaMe₃ binds at O–H and loses Me as CH₄; then H₂O replaces the grafted group's Me with OH, releasing CH₄ (twice); and in this step the grafted group loses OH as H₂O to another O–H", "sort": "condensation", "process": "Steps of this sort occur in a film's cross-linking during atomic layer deposition. These molecules and this surface are one of many combinations that were calculated for comparison, and need not be a working process.", "equation": "O–H* + O–Ga(OH)₂* → (O)₂Ga(OH)* + H₂O", "notation": "A star marks what is bound to the surface. The atoms before a grafted atom count the surface's hydrogens that its ligands have taken, and it may be bonded to more. Me is methyl.", "surface": "hydroxylated α-Al₂O₃(0001), with 15.3 bridging OH per nm², carrying the product of O–H* + GaMe₃ → O–GaMe₂* + CH₄, and then of O–GaMe₂* + H₂O → O–GaMe(OH)* + CH₄, and then of O–GaMe(OH)* + H₂O → O–Ga(OH)₂* + CH₄. Its Ga atom is bonded to one O and one OH of the face's own", "molecules": ["GaMe₃, trimethylgallium (TMGa)", "H₂O, water"], "series": [{"series": "on several surfaces: first GaMe₃ binds at X–H and loses Me as CH₄; then H₂O replaces the grafted group's Me with OH, releasing CH₄ (twice); and in this step the grafted group loses OH as H₂O to another X–H", "what_changes": "the surface", "here": "hydroxylated α-Al₂O₃(0001), with 15.3 bridging OH per nm²"}, {"series": "on hydroxylated α-Al₂O₃(0001), with 15.3 bridging OH per nm²: first MMe₃ binds at O–H and loses Me as CH₄; then H₂O replaces the grafted group's Me with OH, releasing CH₄ (twice); and in this step the grafted group loses OH as H₂O to another O–H", "what_changes": "the central atom M", "here": "Ga"}], "method": {"slab": "The slab was cut from the bulk crystal, with 4 Al–O₃–Al layers, of which the lowest is held. Each outer Al was replaced by three H. Its back is bare and relaxed. The cell has r²SCAN+rVV10's own lattice constants. For this record DFT relaxed all but the 35 held atoms of the slab's 158 (Al₄₉GaH₂₂O₈₆), in a periodic cell of 12.58 by 12.58 Å at 120° (1.37 nm²) that is 22.5 Å high. Any DFT that went into making the slab beforehand, as for its lattice constants, was done in our DFT code, another plane-wave PAW code.", "dft": "Plane-wave PAW DFT in VASP 6.6.1, with a cutoff of 500 eV, the Γ point alone, Gaussian smearing of 0.01 eV and a dipole correction. Each gas is one molecule in a box, at the same cutoff. The PAW datasets are VASP's Al, Ga_d, H_GW and O_GW_new, whose projectors are applied in real space on slabs. Structures were converged on r²SCAN+rVV10's own forces, to 0.03 eV/Å unless a doubt says otherwise, by our optimiser, in which a learned potential only chooses the next point. Each energy is then a single point from a fresh start, with its total moment held at a whole number. Where a closed shell on a slab had orbitals that polarise easily, or a narrow gap, a start with opposed moments was tried too, and a triplet if that won, if the gap was narrow or, in r²SCAN+rVV10, if one atom had filled and empty levels close together. A molecule with a small gap was tried at other total moments. Other methods began from r²SCAN+rVV10's moments, and on a slab kept an open shell's total. The lowest state is given, and that search can miss a lower one. The values in HSE06-D3(BJ), rev-vdW-DF2 and RPBE are such single points on r²SCAN+rVV10's structures, and not those methods' own minima or saddles. RPBE has no dispersion term, so can put a state that dispersion binds, as it does a large adsorbed molecule, far too high. Short launches in RPBE start each run, seed its spins, and print the charges of r²SCAN+rVV10's orbitals, which they then hold still. Their energies and forces, of which VASP can warn, aren't used.", "search": "Paths were searched with the potential PET-MAD (PET-MAD-S 1.6, learned from r²SCAN without spin), with D3(BJ) added. From 18 choices of reacting atoms it relaxed 206 poses with the bonds half made, tried to climb from 34 of them to saddles, and drove the bonds from 20 other starts, and found 44 paths, repeats included. The choices were of these sorts: at an OH bonded to two Al and one Ga, with that group's own hydrogen; at an OH bonded to two Al, with that group's own hydrogen; at an OH bonded to two Al and one Ga, with the proton of a neighbour, an OH bonded to two Al; at an OH bonded to two Al, with the proton of a neighbour, an OH bonded to two Al. A second learned potential made 170 further searches for saddles. 8 of the lowest paths were then tried in DFT. The record gives one that runs downhill from the gas if there is one, and otherwise the lowest, preferring those without side reactions. Each saddle has a negative curvature in DFT, and was followed down on both sides. A lower path, or another reaction altogether, may exist.", "zero_point_terms": "They are harmonic, from the vibrations of 10 atoms at and around the reacting bonds, with all the others held. Each is for r²SCAN+rVV10's own states, and needn't suit a method whose value is between others. DFT's are from central differences of 0.03 Å, which soften the turning of an X–H, so that a free H₂'s or HF's reads up to about 200i cm⁻¹. "}, "known_errors": ["This sort of step hasn't been checked against measurements. Where 17 of our saddles' energies from the gas were set against experiments, mostly for small molecules on silicon and metals, r²SCAN+rVV10 was off by 0.38 eV on average (70% of their mean size), and too low in 16. On the same structures the error was 0.30 eV (55%) in rev-vdW-DF2, 0.28 eV (51%) in RPBE. These checks, and any counts of repeated searches, are from calculations in our DFT code, another code. On our DFT code's structures for 81 cases, VASP's barriers and energies differed from that code's by a mean 0.016 eV in r²SCAN+rVV10 (1.4% of their mean size), by 0.009 eV or less in HSE06-D3(BJ) and RPBE (under 1%), and by 0.031 eV in rev-vdW-DF2 (3%). In the 38 quickest of 64 cases that were repeated whole, r²SCAN+rVV10's values differed by a median 0.013 eV (1%). But three of those searches ended with another path or site, and had values up to fourfold, or 1.5 eV, apart.", "In 97 random steps of this kind, searched with one potential, a second search with twice the tries found a path more than 0.1 eV lower, or one with no barrier, in 16, where barriers averaged 0.9 eV. Three slower ones hadn't ended, and neither search can find a mechanism that wasn't among its routes.", "In our DFT code, a finer k-mesh moved barriers and reaction energies by under 0.01 eV on average (under 1%), and by 0.17 eV at most.", "Energies are electronic ones, extrapolated to no smearing, with no zero-point, thermal or entropy terms and no spin–orbit coupling. They hold for this slab and coverage, and the slab's size wasn't varied for this case."], "doubts": ["Some of these results are doubtful; see the notes after them."], "reacting_bonds": {"site_and_mechanism": "at an OH bonded to two Al and one Ga, with that group's own hydrogen", "bonds_to_form": ["H154–O153"], "bonds_to_break": ["O128–H154"], "bonds_free_to_break_or_stay": ["Ga152–O153"]}, "outcome": "One saddle was found on the path. The path's largest rise is from the surface before the step to the products apart.", "values": [{"quantity": "barrier", "definition": "The energy of the saddle less that of the surface before the step. The path itself starts 0.19 eV above the latter, and no barrier between those two was calculated.", "eV": {"r²SCAN+rVV10": 0.8, "HSE06-D3(BJ)": 0.84, "rev-vdW-DF2": 0.78, "RPBE": 0.87}, "agreement": "The slab's 3 methods with dispersion span 0.06 eV, or 7% of r²SCAN+rVV10's value.", "zero_point_term_to_add_eV": {"r²SCAN+rVV10": -0.08}}, {"quantity": "reverse barrier", "definition": "The energy of the saddle less that of the path's end.", "eV": {"r²SCAN+rVV10": 0.46, "HSE06-D3(BJ)": 0.48, "rev-vdW-DF2": 0.46, "RPBE": 0.53}, "agreement": "The slab's 3 methods with dispersion span 0.02 eV, or 4% of r²SCAN+rVV10's value.", "zero_point_term_to_add_eV": {"r²SCAN+rVV10": -0.09}}, {"quantity": "largest rise", "definition": "Each method's own largest rise from one state to a later one, between the reactants and the products, among the states that it calculated. In r²SCAN+rVV10 it's from the surface before the step to the products apart.", "eV": {"r²SCAN+rVV10": 1.27, "HSE06-D3(BJ)": 1.14, "rev-vdW-DF2": 1.12, "RPBE": 0.87}, "agreement": "The slab's 3 methods with dispersion span 0.15 eV, or 12% of r²SCAN+rVV10's value.", "zero_point_term_to_add_eV": {"r²SCAN+rVV10": -0.1}}, {"quantity": "reaction energy", "definition": "The energy of the products apart less that of the surface before the step. It's negative where the step releases energy. The surface after was relaxed from this path's end, and may not be in its lowest form.", "eV": {"r²SCAN+rVV10": 1.27, "HSE06-D3(BJ)": 1.14, "rev-vdW-DF2": 1.12, "RPBE": 0.66}, "agreement": "The slab's 3 methods with dispersion agree on the sign, and span 0.15 eV, or 12% of r²SCAN+rVV10's value. RPBE, without dispersion, has the same sign as r²SCAN+rVV10.", "zero_point_term_to_add_eV": {"r²SCAN+rVV10": -0.1}}, {"quantity": "reaction energy to the lowest product found", "definition": "The same equation's energy, to the lowest product of a separate search over sites and conformers, which a learned potential proposed and DFT relaxed. No path to that product was calculated. This case's series take this value. Its route or site, before it relaxed: with the Ga set on three O of the face's, in a search over the places beside its anchor. In it O128 is bonded to H154, Al109 and Al100; O133 is bonded to Al107, Ga152 and Al105; Ga152 is bonded to O114, O133, O156 and O122.", "eV": {"r²SCAN+rVV10": 0.36, "HSE06-D3(BJ)": 0.27, "rev-vdW-DF2": 0.36, "RPBE": 0.05}, "agreement": "The slab's 3 methods with dispersion agree on the sign, and span 0.09 eV, or 25% of r²SCAN+rVV10's value. RPBE, without dispersion, has the same sign as r²SCAN+rVV10."}, {"quantity": "reaction energy before anything leaves", "definition": "The energy of the path's end less that of the surface before the step.", "eV": {"r²SCAN+rVV10": 0.34, "HSE06-D3(BJ)": 0.35, "rev-vdW-DF2": 0.32, "RPBE": 0.34}, "agreement": "The slab's 3 methods with dispersion agree on the sign, and span 0.03 eV, or 9% of r²SCAN+rVV10's value. RPBE, without dispersion, has the same sign as r²SCAN+rVV10.", "zero_point_term_to_add_eV": {"r²SCAN+rVV10": 0.01}}, {"quantity": "desorption energy of what leaves", "definition": "The energy of the products apart less that of the path's end. It includes the surface's relaxation afterwards, and no barrier to it was searched for.", "eV": {"r²SCAN+rVV10": 0.94, "HSE06-D3(BJ)": 0.79, "rev-vdW-DF2": 0.8, "RPBE": 0.32}, "agreement": "The slab's 3 methods with dispersion agree on the sign, and span 0.15 eV, or 16% of r²SCAN+rVV10's value. RPBE, without dispersion, has the same sign as r²SCAN+rVV10.", "zero_point_term_to_add_eV": {"r²SCAN+rVV10": -0.11}}], "rate_constants": {"about": "log₁₀ of rates in s⁻¹ over one saddle at one site, by harmonic transition-state theory. Each takes its method's energies, and r²SCAN+rVV10's quantum vibrations of the atoms that the zero-point terms cover, with those under 50 cm⁻¹ raised to that. The spread is that of the methods with dispersion. It isn't the whole error, since tunnelling, other paths, anharmonic motion and the other atoms' entropy are left out. None is given where a barrier is too low for the theory, or from a molecule that the method binds by under 3kT. They haven't been checked against measurements, and aren't rates of growth or etching.", "tables": [{"of": "From the surface before the step over the saddle. The products lie above this saddle, so the whole step can be far slower.", "rates": [{"celsius": 100, "log10_per_second": {"r²SCAN+rVV10": 2.8, "HSE06-D3(BJ)": 2.2, "rev-vdW-DF2": 3.0, "RPBE": 1.7}, "spread_in_decades": 0.8}, {"celsius": 200, "log10_per_second": {"r²SCAN+rVV10": 4.9, "HSE06-D3(BJ)": 4.4, "rev-vdW-DF2": 5.0, "RPBE": 4.0}, "spread_in_decades": 0.6}, {"celsius": 300, "log10_per_second": {"r²SCAN+rVV10": 6.2, "HSE06-D3(BJ)": 5.8, "rev-vdW-DF2": 6.3, "RPBE": 5.5}, "spread_in_decades": 0.5}, {"celsius": 400, "log10_per_second": {"r²SCAN+rVV10": 7.1, "HSE06-D3(BJ)": 6.8, "rev-vdW-DF2": 7.2, "RPBE": 6.5}, "spread_in_decades": 0.4}]}, {"of": "Backwards from the path's end over the saddle. The molecule can desorb instead, so this doesn't rank gases by how readily they react.", "rates": [{"celsius": 100, "log10_per_second": {"r²SCAN+rVV10": 7.6, "HSE06-D3(BJ)": 7.2, "rev-vdW-DF2": 7.5, "RPBE": 6.6}, "spread_in_decades": 0.4}, {"celsius": 200, "log10_per_second": {"r²SCAN+rVV10": 8.7, "HSE06-D3(BJ)": 8.4, "rev-vdW-DF2": 8.6, "RPBE": 7.9}, "spread_in_decades": 0.3}, {"celsius": 300, "log10_per_second": {"r²SCAN+rVV10": 9.4, "HSE06-D3(BJ)": 9.1, "rev-vdW-DF2": 9.3, "RPBE": 8.7}, "spread_in_decades": 0.3}, {"celsius": 400, "log10_per_second": {"r²SCAN+rVV10": 9.9, "HSE06-D3(BJ)": 9.7, "rev-vdW-DF2": 9.8, "RPBE": 9.3}, "spread_in_decades": 0.2}]}]}, "notes": ["HSE06-D3(BJ)'s exact exchange is on VASP's coarser grid (PRECFOCK = Fast). "], "states": {"about": "All of these are r²SCAN+rVV10's, unless a key names another method. An atom's number is its place in the cell, and a bonded neighbour is any atom within about 1.3 times the sum of the covalent radii, which at a saddle can be a mere contact. Energies count from the surface before the step, with any arriving gas far away. An imaginary wavenumber is from DFT's curvature along a direction that the optimiser's model gave, so its size is roughly a lower limit. Stiff vibrations are the harmonic ones above 1300 cm⁻¹, of the atoms around the reacting bonds alone. A slab's gap and edges are those of the whole thin slab at its k-points, surface states and underside included, so they aren't the material's own. Where a molecule has no bound empty level, its LUMO is a state of its box. The dipole is the whole cell's, and is positive where its positive end is on top. Bader's charges are from VASP's smooth valence density, in basins that critic2 found, and in tests lay up to 0.23 e from those of our DFT code (about 6% of Si's, and 10% of H's). ", "in_order": [{"state": "the surface before the step", "is": "a minimum", "energy_eV": 0.0, "lengths_Å": {"H154–O153": 2.86, "O128–H154": 0.99, "Ga152–O153": 1.82}, "stiff_vibrations_per_cm": [3236, 3821, 3831], "bonded_neighbours_Å": {"O128": "H154 0.99, Al109 1.88, Al100 2.20, Ga152 1.96", "Ga152": "O153 1.82, O114 1.82, O156 1.83, O128 1.96", "O153": "H155 0.96, Ga152 1.82", "H154": "O128 0.99"}, "bader_charges_e": {"O128": -1.48, "Ga152": 1.9, "O153": -1.29, "H154": 0.69}, "gap_eV": {"r²SCAN+rVV10": 4.86, "HSE06-D3(BJ)": 5.6}, "band_edges_from_the_vacuum_eV": {"r²SCAN+rVV10": {"highest_filled": -5.74, "lowest_empty": -0.87}, "HSE06-D3(BJ)": {"highest_filled": -6.51, "lowest_empty": -0.91}}, "dipole_e_Å": 0.71}, {"state": "the path's start", "is": "a minimum", "energy_eV": 0.19, "lengths_Å": {"H154–O153": 1.76, "O128–H154": 0.98, "Ga152–O153": 1.85}, "other_bonds_since_the_reactants": "O121–Ga152 formed, and O128–Ga152 parted"}, {"state": "the saddle", "is": "a saddle", "energy_eV": 0.8, "lengths_Å": {"H154–O153": 1.21, "O128–H154": 1.23, "Ga152–O153": 2.0}, "angles_deg": {"O128–H154–O153": 147, "Ga152–O153–H154": 72}, "imaginary_wavenumber_per_cm": 818, "stiff_vibrations_per_cm": [1499, 1722, 3666, 3810], "bonded_neighbours_Å": {"O128": "H154 1.23, Al109 1.79, Al100 2.00, Ga152 2.05", "Ga152": "O156 1.79, O114 1.82, O153 2.00, O128 2.05, O121 2.08, H154 2.00", "O153": "H155 0.97, H154 1.21, Ga152 2.00", "H154": "O153 1.21, O128 1.23, Ga152 2.00"}, "bader_charges_e": {"O128": -1.51, "Ga152": 1.92, "O153": -1.3, "H154": 0.63}, "gap_eV": {"r²SCAN+rVV10": 5.18, "HSE06-D3(BJ)": 5.95}, "dipole_e_Å": 0.35, "other_bonds_since_the_reactants": "O121–Ga152 formed"}, {"state": "the path's end", "is": "a minimum", "energy_eV": 0.34, "lengths_Å": {"H154–O153": 0.96, "O128–H154": 3.2, "Ga152–O153": 2.1}, "stiff_vibrations_per_cm": [1644, 2689, 3792, 3820], "bonded_neighbours_Å": {"O128": "Al109 1.78, Al100 1.97, Ga152 1.86", "Ga152": "O156 1.80, O114 1.84, O128 1.86, O153 2.10, O121 2.17", "O153": "H154 0.96, H155 1.02, Ga152 2.10", "H154": "O153 0.96"}, "bader_charges_e": {"O128": -1.52, "Ga152": 1.92, "O153": -1.3, "H154": 0.63}, "gap_eV": {"r²SCAN+rVV10": 4.84, "HSE06-D3(BJ)": 5.61}, "dipole_e_Å": 0.62, "other_bonds_since_the_reactants": "O121–Ga152 formed"}, {"state": "the surface after the step", "is": "a minimum", "stiff_vibrations_per_cm": [3822], "bonded_neighbours_Å": {"O128": "Al109 1.78, Al100 1.96, Ga152 1.83", "Ga152": "O156 1.78, O114 1.82, O128 1.83, O121 2.00"}, "bader_charges_e": {"O128": -1.51, "Ga152": 1.88}, "gap_eV": {"r²SCAN+rVV10": 4.99, "HSE06-D3(BJ)": 5.77}, "band_edges_from_the_vacuum_eV": {"r²SCAN+rVV10": {"highest_filled": -6.04, "lowest_empty": -1.05}, "HSE06-D3(BJ)": {"highest_filled": -6.81, "lowest_empty": -1.04}}, "dipole_e_Å": 0.48, "other_bonds_since_the_reactants": "O121–Ga152 formed"}, {"state": "the leaving gas", "is": "a molecule of H₂O", "lengths_Å": {"H154–O153": 0.96}, "stiff_vibrations_per_cm": [1633, 3775, 3878], "bonded_neighbours_Å": {"O153": "H155 0.96, H154 0.96", "H154": "O153 0.96"}, "bader_charges_e": {"O153": -1.23, "H154": 0.61}, "homo_lumo_gap_eV": {"r²SCAN+rVV10": 7.2, "HSE06-D3(BJ)": 7.96}}]}, "structures": {"about": "Positions in Å of the reacting groups and the atoms that hold them, with the vacuum along +z. The slab is periodic in its plane, so two bonded atoms may be printed a cell apart. The minima and saddles are r²SCAN+rVV10's.", "the path's start": "Al100 1.85 5.26 11.32; Al109 3.58 3.13 11.70; O114 1.55 6.66 12.53; O121 0.54 4.38 12.87; O128 3.17 4.66 12.53; Ga152 0.99 5.91 14.07; O153 2.24 4.96 15.04; H154 3.05 4.73 13.50; H155 2.67 5.49 15.71; O156 -0.13 6.92 15.08", "the saddle": "Al100 1.81 5.24 11.29; Al109 3.57 3.15 11.72; O114 1.55 6.63 12.58; O121 0.64 4.29 12.66; O128 3.12 4.60 12.67; Ga152 1.77 5.45 13.96; O153 3.63 5.66 14.69; H154 3.71 5.09 13.62; H155 3.95 6.56 14.48; O156 0.81 5.07 15.43", "the path's end": "Al100 1.81 5.23 11.29; Al109 3.57 3.19 11.74; O114 1.54 6.64 12.60; O121 0.65 4.30 12.65; O128 3.15 4.67 12.63; Ga152 2.02 5.42 13.90; O153 3.40 6.67 14.87; H154 4.10 6.15 15.30; H155 3.84 7.10 14.05; O156 1.37 4.71 15.42"}, "notes_on_the_results": {"doubts": ["This path's product lies 0.9 eV above the lowest that was found in r²SCAN+rVV10, so the rise to it is this path's alone, and the step's may be far lower."]}, "run_times": ["search for the lowest product with the learned potential PET-MAD and D3(BJ), 4 runs (158 to 167 atoms): 579 to 740 s each on 16 vCPUs (AMD EPYC).", "first guesses at the step's saddles with the learned potential PET-MAD and D3(BJ), 4 runs (158 to 167 atoms): 631 to 1,004 s each on 16 vCPUs (AMD EPYC).", "relaxations with a learned potential, and not DFT, 4 runs (155 to 162 atoms): 13 to 49 s each on one shared H100.", "checks of the proposed structures with the learned potential PET-MAD and D3(BJ), 5 runs (158 to 167 atoms): 31 to 182 s each on 8 vCPUs (AMD EPYC, Intel Xeon).", "r²SCAN+rVV10 relaxation in VASP, with the learned potential PET-MAD choosing the steps, 26 runs (154 to 162 atoms): 382 to 10,904 s each on 32 vCPUs (AMD EPYC, Intel Xeon).", "r²SCAN+rVV10 single point in VASP, after a rough start in RPBE, 31 runs (154 to 162 atoms): 301 to 4,814 s each on 32 vCPUs (AMD EPYC, Intel Xeon).", "r²SCAN+rVV10 relaxation of a molecule in VASP, with the learned potential PET-MAD choosing the steps, 3 runs (3 to 13 atoms): 83 to 440 s each on 8 vCPUs (AMD EPYC, Intel Xeon).", "r²SCAN+rVV10 single point of a molecule in VASP, after a rough start in RPBE, 3 runs (3 to 13 atoms): 86 to 241 s each on 8 vCPUs (AMD EPYC, Intel Xeon).", "relaxations with the learned potential PET-MAD and D3(BJ), 4 runs (155 to 162 atoms): 144 to 237 s each on 16 vCPUs (AMD EPYC, Intel Xeon).", "search for the step's paths with the learned potential PET-MAD and D3(BJ) (158 atoms): 8,756 s on 16 vCPUs (AMD EPYC).", "searches for saddles and their ends with a learned potential, and not DFT, 3 runs (158 atoms): 19 to 112 s each on one shared H100.", "turning groups about their bonds, with no energies: 5 s on 4 vCPUs (AMD EPYC).", "r²SCAN+rVV10 search for saddles and their ends in VASP, with the learned potential PET-MAD choosing the steps (158 atoms): 25,851 s on 32 vCPUs (AMD EPYC).", "rev-vdW-DF2 single point in VASP, after a rough start in RPBE, 5 runs (155 to 158 atoms): 228 to 436 s each on 16 vCPUs (AMD EPYC, Intel Xeon).", "RPBE single point in VASP, after a rough start in RPBE, 5 runs (155 to 158 atoms): 249 to 3,722 s each on 16 vCPUs (AMD EPYC, Intel Xeon).", "HSE06-D3(BJ) single point in VASP, after a rough start in RPBE, 5 runs (155 to 158 atoms): 618 to 1,368 s each on 32 vCPUs (AMD EPYC, Intel Xeon).", "rev-vdW-DF2 single point of a molecule in VASP, after a rough start in RPBE (3 atoms): 35 s on 8 vCPUs (AMD EPYC).", "RPBE single point of a molecule in VASP, after a rough start in RPBE (3 atoms): 19 s on 8 vCPUs (AMD EPYC).", "HSE06-D3(BJ) single point of a molecule in VASP, after a rough start in RPBE (3 atoms): 28 s on 8 vCPUs (AMD EPYC).", "r²SCAN+rVV10 force constants by finite differences in VASP, 4 runs (155 to 158 atoms): 5,999 to 9,064 s each on 32 vCPUs (AMD EPYC, Intel Xeon).", "r²SCAN+rVV10 force constants by finite differences in VASP (3 atoms): 449 s on 8 vCPUs (AMD EPYC)."]}